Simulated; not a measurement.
{"formula": "Sc2Pt7Al12", "space_group": "P-6", "property": "electric field gradients and quadrupole couplings", "method": {"name": "r²SCAN", "program": "dft", "known_error": "These runs use's own PAW data, which differ from the ground state's."}, "notes": ["The gradients are for atoms at rest. Vzz is the tensor's principal value of largest size. A coupling is the size of eQVzz/h, for the isotope's tabulated quadrupole moment Q (Stone, IAEA, INDC(NDS)-0833, 2021). A site's number counts its element's sites in the structure's order.", "Spin–orbit coupling is left out, which can move the gradients at and beside Pt. In our tests it moved some heavy elements' by next to nothing, and Bi's in Bi₂Se₃ by over half."], "caution": "Some of these results are doubtful; see the notes after them.", "values": {"sites": {"Sc1": {"Vzz_1e21_V_per_m2": -2.48, "asymmetry": 0.0, "isotope": "45Sc", "quadrupole_coupling_size_MHz": 13.2, "highest_NQR_line_MHz": 2.82}, "Sc2": {"Vzz_1e21_V_per_m2": -2.13, "asymmetry": 0.0, "isotope": "45Sc", "quadrupole_coupling_size_MHz": 11.3, "highest_NQR_line_MHz": 2.42}, "Pt1": {"Vzz_1e21_V_per_m2": 11.4, "asymmetry": 0.0, "Vzz_axis": "along c"}, "Pt2": {"Vzz_1e21_V_per_m2": -23.5, "asymmetry": 0.8, "Vzz_axis": "at right angles to c (towards a neighbouring Al)"}, "Pt3": {"Vzz_1e21_V_per_m2": 24.6, "asymmetry": 0.64, "Vzz_axis": "along c"}, "Al1": {"Vzz_1e21_V_per_m2": 1.78, "asymmetry": 0.96, "isotope": "27Al", "quadrupole_coupling_size_MHz": 6.31, "highest_NQR_line_MHz": 1.68}, "Al2": {"Vzz_1e21_V_per_m2": -1.29, "asymmetry": 0.79, "isotope": "27Al", "quadrupole_coupling_size_MHz": 4.59, "highest_NQR_line_MHz": 1.26}, "Al3": {"Vzz_1e21_V_per_m2": 1.7, "asymmetry": 0.39, "isotope": "27Al", "quadrupole_coupling_size_MHz": 6.03, "highest_NQR_line_MHz": 1.76}, "Al4": {"Vzz_1e21_V_per_m2": -1.28, "asymmetry": 0.16, "isotope": "27Al", "quadrupole_coupling_size_MHz": 4.55, "highest_NQR_line_MHz": 1.36}}}, "structure": {"cell": {"a": 10.547, "c": 3.553}, "sites": [["Sc", "1a", 0, 0, 0], ["Sc", "1d", "1/3", "2/3", 0.5], ["Pt", "1e", "2/3", "1/3", 0], ["Pt", "3j", 0.0774, 0.462, 0], ["Pt", "3k", 0.2459, 0.2048, 0.5], ["Al", "3j", 0.1116, 0.7172, 0], ["Al", "3j", 0.393, 0.1691, 0], ["Al", "3k", 0.0503, 0.2766, 0.5], ["Al", "3k", 0.5197, 0.417, 0.5]], "relaxed_in": "r²SCAN", "starting_structure": "a calculated one from the Alexandria database"}, "ground_state": {"method": "r²SCAN", "program": "dft", "energy_above_hull_meV_per_atom": 88, "magnetic_order": "none"}, "notes_on_the_results": {"notes": ["By Löwdin's projections in the DFT code, Pt1's d orbitals hold 9.03 electrons, and dxy + dx²−y² − (dxz + dyz)/2 − dz² is −0.08, with z along the axis of Vzz; Pt2's d orbitals hold 9.05 electrons, and dxy + dx²−y² − (dxz + dyz)/2 − dz² is +0.05, with z along the axis of Vzz; Pt3's d orbitals hold 9.04 electrons, and dxy + dx²−y² − (dxz + dyz)/2 − dz² is −0.03, with z along the axis of Vzz. These counts move charge from anions to cations, so they compare only between sites with like neighbours, and to about 0.03 electron. A positive imbalance makes Vzz more positive, but uneven p orbitals, which aren't counted, often outweigh it.", "The gradient at Pt1, Pt2 and Pt3 is what is left of large parts that cancel.", "At Sc1, Sc2, Al1, Al2, Al3 and Al4, a coarser mesh of k-points may change the gradient by up to a quarter, or by 0.04 × 10²¹ V/m² where it is small.", "We haven't compared a gradient at Pt1, Pt2 and Pt3 with measurement, so the known error doesn't cover it.", "Where the asymmetry is near 1, Vzz's sign and axis say little."]}, "run_times": {"this_property": ["r²SCAN single point with electric field gradients (21 atoms, 648 k-points): 82 s on 4 vCPUs (Intel Xeon).", "r²SCAN single point with electric field gradients on a coarser k-mesh as a check (21 atoms, 350 k-points): 84 s on 4 vCPUs (Intel Xeon).", "r²SCAN single point (21 atoms, 350 k-points): 27 s on 16 vCPUs (Intel Xeon).", "Together these used 18 vCPU-minutes."]}}